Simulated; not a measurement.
{"subject": "Diffusion of one Ge adatom on monolayer MoS₂", "series": ["Adatoms on monolayer MoS₂, in which the adatom changes", "Ge adatoms on free-standing monolayers, in which the monolayer changes"], "substrate": "The cell has Mo₁₆S₃₂ and one adatom, in 12.69 × 12.69 Å at 60°, and is 18.6 Å high. The sheet is free-standing, with no atom held, and its unstrained r²SCAN+rVV10 lattice constant is 3.172 Å. The clean slab was relaxed in each semilocal method, also from one random shake, which found nothing lower by over 0.02 eV.", "method": {"r²SCAN+rVV10": "Plane-wave PAW in the DFT code, with a cutoff of 450 eV (the middle of a smooth one), 2 × 2 k-points centred on Γ, Gaussian smearing of 0.01 eV extrapolated to zero, and a dipole correction. Spin is collinear, with a free moment. Each site and saddle is converged to 0.03 eV/Å on DFT's own forces, and each saddle's DFT curvature along its path is negative or nearly zero, unless a doubt says otherwise. Forces had an SCF tolerance of 1e-6 eV an atom, which is looser than the default. Each energy had the default, and the program's search for lower electronic states.", "rev-vdW-DF2": "Converged in the same way at its own lattice constant (-0.1%), with a cutoff of 420 eV. r²SCAN+rVV10's points didn't give its barriers, so it had a search of its own, from those paths.", "PBEsol": "Converged in the same way at its own lattice constant (-1.0%), with a cutoff of 420 eV. r²SCAN+rVV10's points didn't give its barriers, so it had a search of its own, from those paths.", "HSE06+D3(BJ)": "Single points on r²SCAN+rVV10's structures, at 420 eV, with the search for lower electronic states. D3 has its published weights, under which its coefficients can jump along a path, so the barriers are HSE06's without it. Only each route's highest saddle was repeated.", "search": "The learned potential PET-MAD-S v1.6.0, corrected to this case's 25 r²SCAN+rVV10 points, proposed the structures. From 6 unlike places it found 1 site and traced 1 path between sites. Exchange with the surface's atoms isn't covered. Every energy here is DFT's, but which sites a saddle joins, and the stability of each point in other directions, rest on that corrected potential.", "left_out": "The energies have no zero-point or thermal part, and no spin–orbit coupling. The cell is neutral, and the surface has no defects but those named."}, "known_errors": ["Against 87 measured barriers on flat faces, mostly of metals, r²SCAN+rVV10's median error is 26% (0.08 eV), more often too high than too low, which misses our mark of 20%. Between cases that share an adatom or a substrate and differ by over 0.1 eV, it has the right order in 169 of 186 pairs, with a mean error of 47% of the mean difference. The measurements have errors too, and those of different laboratories sometimes differ severalfold. Only 9 of them aren't on metals (Ge(001), Si(001), TiO2(110), graphene), and there the median error is 31% (0.09 eV), or 26% in PBEsol.", "Against 26 measured adsorption energies of metal atoms, nearly all on metals, r²SCAN+rVV10's median error is 26% (0.53 eV; always guessing the measured median gives 15%), and it binds too strongly in 21. That misses our mark of 10%.", "A harder search from other starts, begun on another potential, was made for 10 random cases of this sort. It changed 1 of 8 barriers by over 0.03 eV (+0.03 eV), and 1 more had a value in only one of the searches. Rearranged structures are only met by chance, and it met one over 0.1 eV below the usual search's lowest in none of those cases. In one its lowest site was 0.4 eV (15%) higher.", "In 5 random cases on sheets, a wider cell changed barriers by a mean of 0.01 eV (2% of their mean size) and at most 0.02 eV, and adsorption energies by a mean of 0.03 eV (1% of their mean size) and at most 0.08 eV. In 1 case the larger cell gave no barrier."], "meanings": "An adsorption energy is from the clean slab and the free atom, and is negative where the atom binds. A barrier for hopping is the highest saddle on the lowest route that was found from the adatom's lowest site to a copy of it, less that site's energy. A structure counts as rearranged, and not as a site, if an atom of the slab has left its place, or if the adatom lies over 2 Å below where it would touch the slab from above (by covalent radii).", "energies_eV": {"barrier for hopping, in the easiest direction": {"r²SCAN+rVV10": 0.249, "HSE06": 0.228}, "adsorption energy": {"r²SCAN+rVV10": -1.347, "rev-vdW-DF2": -1.347, "PBEsol": -1.444, "HSE06+D3(BJ)": -1.444}}, "not_found": ["rev-vdW-DF2 has no barrier for hopping in the easiest direction, as it didn't converge on a saddle at the top of the path.", "PBEsol has no barrier for hopping in the easiest direction, as it didn't converge on a saddle at the top of the path."], "agreement_between_methods": ["The barrier for hopping spans 0.021 eV among these 2 methods, or 9% of their mean size.", "The adsorption energy spans 0.097 eV among these 4 methods, or 7% of their mean size.", "They agree on the sign of each energy that more than one of them gives."], "rates_per_second": {"about": "At 25, 100, 250 and 400 °C, for crossing one copy of that saddle from the site that its barrier counts from, by transition-state theory with no tunnelling or recrossing. Every method takes r²SCAN+rVV10's prefactors, which treat the adatom alone, on a held slab, as a quantum harmonic oscillator. The prefactors haven't been checked against measurements, and an error of 0.1 eV in a barrier changes a rate 49-fold at 25 °C and 5.6-fold at 400 °C.", "hopping, in the easiest direction": {"prefactor": "6.5e11, 6.5e11, 6.4e11, 6.4e11 (from vibrations of 0.9, 0.9 and 5.0 THz at the site, and 1.6 and 4.3 THz across the saddle)", "r²SCAN+rVV10": "4.0e7, 2.8e8, 2.6e9, 8.8e9", "HSE06": "9.1e7, 5.4e8, 4.1e9, 1.3e10", "fastest_over_slowest": "2.3, 1.9, 1.6, 1.4"}}, "routes_in_r²SCAN+rVV10": {"barrier for hopping, in the easiest direction": "Routes of this height span the whole plane. On the corrected potential one of them has 1 move, of 3.2 Å, and advances by (3.2, 0.0) Å."}, "sites_and_saddles_in_r²SCAN+rVV10": {"lowest site": {"place": "the site above S", "nearest_neighbours_A": "1 S at 2.28", "height_over_the_clean_slab's_outermost_atom_A": 2.28, "most_displaced_atom_of_the_slab": "Mo, by 0.03 Å", "adatom's_Bader_charge_e": 0.32, "adatom's_Hirshfeld_moment_muB": 1.24, "cell's_moment_muB": 2.0, "highest_filled_and_lowest_empty_level_at_the_sampled_k_points_from_the_vacuum_eV": {"r²SCAN+rVV10": [-5.03, -4.1], "HSE06+D3(BJ)": [-5.14, -3.91]}, "atoms_around_the_adatom_A": "Ge 0.00 0.00 0.00; S 0.00 0.00 -2.28; S -1.59 -2.74 -2.27; S -3.17 0.00 -2.27; S 1.59 -2.74 -2.27; S -1.58 2.75 -2.27; S 3.18 0.00 -2.27; S 1.59 2.75 -2.27"}, "saddle of the hop": {"energy_over_the_lowest_site_eV": 0.249, "place": "0.9 Å from a hexagon's centre", "nearest_neighbours_A": "2 S at 2.45", "height_over_the_clean_slab's_outermost_atom_A": 1.95, "most_displaced_atom_of_the_slab": "S, by 0.06 Å", "adatom's_Bader_charge_e": 0.52, "adatom's_Hirshfeld_moment_muB": 0.87, "cell's_moment_muB": 2.0, "highest_filled_and_lowest_empty_level_at_the_sampled_k_points_from_the_vacuum_eV": {"r²SCAN+rVV10": [-4.42, -4.08], "HSE06+D3(BJ)": [-4.51, -3.82]}, "adatom's_rough_share_of_the_motion_along_the_path": 0.91, "atoms_around_the_adatom_A": "Ge 0.00 0.00 0.00; S 1.54 0.01 -1.91; S -1.54 0.01 -1.91; S 0.00 2.76 -1.95; S 0.00 -2.76 -1.96; Mo 0.00 -0.94 -3.53"}}, "in_the_other_searches": {"rev-vdW-DF2": {"lowest site": {"place": "the site above S", "nearest_neighbours_A": "1 S at 2.31", "size_of_the_adatom's_moment_muB": 1.22}}, "PBEsol": {"lowest site": {"place": "0.8 Å from the site above Mo", "nearest_neighbours_A": "2 S at 2.36", "size_of_the_adatom's_moment_muB": 0.0}}}, "clean_surface": {"band_edges_on_a_Γ_centred_3x3_mesh_from_the_vacuum_eV": {"r²SCAN+rVV10": [-6.16, -4.39], "HSE06+D3(BJ)": [-6.38, -4.23]}, "the_same_at_the_k_points_of_the_adatom's_runs,_which_can_miss_the_edges": {"r²SCAN+rVV10": [-6.16, -4.21], "HSE06+D3(BJ)": [-6.42, -4.01]}}, "free_atom": {"moment_muB": {"r²SCAN+rVV10": 2.0, "rev-vdW-DF2": 2.0, "PBEsol": 2.0, "HSE06+D3(BJ)": 2.0}}, "notes_on_the_results": {"doubts": ["The methods give the adatom unlike spins at its lowest site, with 1.2 μB in r²SCAN+rVV10, 1.2 μB in rev-vdW-DF2, 0.0 μB in PBEsol and 1.3 μB in HSE06+D3(BJ)."]}, "run_times": ["r²SCAN+rVV10 scan of a sheet's lattice constant in the DFT code (3 atoms): 13 s on 8 vCPUs (AMD EPYC).", "r²SCAN+rVV10 relaxation of a clean slab (48 atoms): 111 s on 16 vCPUs (AMD EPYC).", "search for sites and paths on the learned potential PET-MAD-S v1.6.0 (49 atoms): 96 s on 8 vCPUs (AMD EPYC).", "r²SCAN+rVV10 single points that steer the search in the DFT code, 6 runs (49 atoms): 74 to 332 s each on 16 vCPUs (AMD EPYC, AMD EPYC 9755, Intel Xeon, Intel Xeon 6975P-C).", "search for sites and paths on the learned potential PET-MAD-S v1.6.0, corrected to the DFT points so far, 13 runs (49 atoms): 63 to 376 s each on 8 vCPUs (AMD EPYC, Intel Xeon).", "r²SCAN+rVV10 points that settle a minimum, and its search for lower states, in the DFT code (49 atoms): 251 s on 16 vCPUs (Intel Xeon 6975P-C).", "r²SCAN+rVV10 points that settle a saddle, and its search for lower states, in the DFT code (49 atoms): 2,846 s on 16 vCPUs (Intel Xeon).", "r²SCAN+rVV10 single point of a clean slab, with the search for lower states, in the DFT code (48 atoms): 105 s on 16 vCPUs (AMD EPYC).", "r²SCAN+rVV10 states of a free atom in the DFT code (1 atoms): 199 s on 8 vCPUs (Intel Xeon).", "r²SCAN+rVV10 single point of a clean slab, for its band edges, in the DFT code (48 atoms): 6 s on one H200.", "r²SCAN+rVV10 single points for the adatom's vibrations in the DFT code, 2 runs (49 atoms): 219 to 259 s each on 16 vCPUs (Intel Xeon).", "rev-vdW-DF2 scan of a sheet's lattice constant in the DFT code (3 atoms): 16 s on 8 vCPUs (AMD EPYC).", "rev-vdW-DF2 relaxation of a clean slab, 2 runs (48 atoms): 12 to 43 s each on 16 vCPUs (AMD EPYC).", "rev-vdW-DF2 single point of a clean slab, with the search for lower states, in the DFT code (48 atoms): 37 s on 16 vCPUs (AMD EPYC).", "rev-vdW-DF2 states of a free atom in the DFT code (1 atoms): 137 s on 8 vCPUs (AMD EPYC 9755).", "rev-vdW-DF2 points that settle a minimum, and its search for lower states, in the DFT code (49 atoms): 229 s on 16 vCPUs (AMD EPYC).", "rev-vdW-DF2 points that settle a saddle, and its search for lower states, in the DFT code, 3 runs (49 atoms): 271 to 2,160 s each on 16 vCPUs (AMD EPYC, Intel Xeon, Intel Xeon 6975P-C).", "rev-vdW-DF2 single points that steer the search in the DFT code (49 atoms): 206 s on 16 vCPUs (AMD EPYC 9755).", "PBEsol scan of a sheet's lattice constant in the DFT code (3 atoms): 12 s on 8 vCPUs (AMD EPYC).", "PBEsol relaxation of a clean slab, 2 runs (48 atoms): 7 to 41 s each on 16 vCPUs (AMD EPYC).", "PBEsol single point of a clean slab, with the search for lower states, in the DFT code (48 atoms): 29 s on 16 vCPUs (AMD EPYC).", "PBEsol states of a free atom in the DFT code (1 atoms): 44 s on 8 vCPUs (Intel Xeon).", "PBEsol points that settle a minimum, and its search for lower states, in the DFT code, 2 runs (49 atoms): 89 to 181 s each on 16 vCPUs (AMD EPYC).", "PBEsol points that settle a saddle, and its search for lower states, in the DFT code, 7 runs (49 atoms): 77 to 1,323 s each on 16 vCPUs (AMD EPYC, Intel Xeon, Intel Xeon 6975P-C).", "PBEsol single points that steer the search in the DFT code, 2 runs (49 atoms): 32 to 87 s each on 16 vCPUs (Intel Xeon, Intel Xeon 6975P-C).", "HSE06+D3(BJ) single point of a clean slab, with the search for lower states, in the DFT code (48 atoms): 26 s on one H100.", "HSE06+D3(BJ) states of a free atom in the DFT code (1 atoms): 88 s on 8 vCPUs (AMD EPYC).", "HSE06+D3(BJ) single point of a clean slab, for its band edges, in the DFT code (48 atoms): 9 s on one H100.", "HSE06+D3(BJ) single points, with the search for lower states, in the DFT code (49 atoms): 61 s on one H100."]}